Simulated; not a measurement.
{"material": "amorphous Si₃N₄", "defect": "interstitial H", "method": "These results are calculated by density functional theory, in the hybrid HSE06 unless a key names another functional. The film is modelled by 6 periodic cells, with no surface, which were chosen from 32 for a low energy, a wide gap and few dangling bonds. First learned NEP potentials quenched them from the melt at about 20 K/ps and a chosen density, with springs against gas molecules, and the learned PET-MAD-S 1.6 annealed those. r²SCAN then aged each by keeping whichever of over 100 local disturbances lowered it, and r²SCAN+rVV10 relaxed it to zero stress. Plain r²SCAN then relaxed its atoms once more. Each site is a random hollow of a cell. The film only relaxes about the defect, and isn't melted or annealed with it, so an impurity that was there during growth may be bonded otherwise. The search can move the defect by a bond or more, and to another place at each charge. Our plane-wave PAW DFT code relaxed each charge at fixed volume and spin, first in r²SCAN (500 eV) from distorted starts and from the neighbouring charges' structures, and then in HSE06 (450 eV) from the best of those, at Γ. Spin–orbit coupling and zero-point motion are left out. Charged cells have Kumagai and Oba's correction, and vertical levels that of Gake et al., both in our own code, with the film's dielectric constants from perturbation theory in r²SCAN, at Γ in one to three of its cells.", "known_error": "In our tests, mostly on vacancies, H and main-group guests in oxides and nitrides, a site's thermodynamic level in HSE06 moved by 0.05 eV in VASP at the same structures (root mean square), by 0.2 in a cell four times as large, and by 0.2 with 60% more starts, which moved a mean of six sites by 0.1. Most hardly moved, and a few by 1 eV or more. Those starts moved HSE06's vertical levels by 0.4 eV, and formation energies in both HSE06 and r²SCAN by 0.2, apart from two sites in Si₃N₄. Where we compared them, HSE06's gaps of such cells lay from about 1.5 eV under measured ones (SiO₂ and AlN) to about 1 over (Nb₂O₅), so whether a level near an edge is in a real film's gap isn't settled.", "check_against_measurements": "We found no measured level of an identified defect in an amorphous nitride. In HSE06, eleven vertical levels in amorphous oxides were 0.9 eV from measured absorption, photoemission and detrapping energies (root mean square), which misses our bar of 0.6, though an absorption also has the attraction that these leave out. The error in a change was 1.2 eV, against 2.1 for predicting none. HSE06's thermodynamic levels in two silicate glasses failed against redox potentials in melts: under 80% of pairs were in order, and changes were worse than predicting none. A melt compensates each charge and these cells don't, and the errors follow the defect's charge, by about 1 eV for each unit.", "definitions": "A level is the Fermi level at which two relaxed charges are equal in energy, whatever barrier lies between them. A vertical level keeps the atoms of its first charge, and has no attraction between electron and hole. Each method's edges are its own highest filled and lowest empty levels of the same cell with nothing added. They can be tail states, and they and the film's own traps can lie on the miscoordinated atoms that a fast quench leaves. U is the level at which a charge gains an electron less that at which it loses one. It is given only at sites where every carrier is on or beside the defect, so its mean needn't be the difference of the mean levels. A carrier counts as spread if under about half of it lies in a sphere of 15 atoms' volume. So small a cell can't hold a shallow, hydrogen-like state. A state with no unpaired electron is spin-restricted. Each method has its own state of each charge, which is the lowest that it found, except that one with a spread carrier has to be 0.7 eV lower to count, and one with a carrier trapped elsewhere 0.5 eV. Charges that weren't tried can be lower, as the film itself can trap further carriers. A bond is any contact within 0.45 Å of the covalent radii's sum that no third atom bridges at over 80°. Formation energies have the Fermi level at the method's own valence edge, and exchange atoms with H₂ molecules. They leave out what the glass itself gained, where undoing the defect shows a gain. An atom's spin or share is that in its Voronoi cell.", "charges_tried": ["+1", "0", "−1"], "site": "5 of 12", "place_angstrom": [2.01, 9.94, 9.94], "the_host_cells_atoms_by_number_of_bonds_in_r2scan": {"N": {"3": 62, "4": 2}, "Si": {"4": 46, "5": 2}}, "structure_before_relaxing_made_from_the_r2scan_host": {"lattice_angstrom": [[10.525, -0.231, 0.111], [-0.231, 10.888, -0.115], [0.111, -0.115, 10.634]], "positions_angstrom": {"N1": [6.14, 2.13, 5.63], "N2": [4.15, 8.65, 9.41], "N3": [0.0, 9.87, 6.11], "N4": [9.1, 1.1, 1.69], "N5": [2.66, 4.14, 2.03], "N6": [0.7, 3.73, 5.88], "N7": [0.6, 5.98, 2.21], "N8": [2.1, 9.37, 7.78], "N9": [10.3, 8.04, 4.06], "N10": [5.44, 8.87, 4.57], "N11": [0.12, 5.37, 7.87], "N12": [2.52, 6.54, 8.42], "N13": [10.25, 6.74, 10.46], "N14": [2.95, 8.1, 3.12], "N15": [2.86, 10.4, 5.28], "N16": [4.92, 2.4, 8.09], "N17": [0.61, 7.28, 6.35], "N18": [9.26, -0.08, 9.71], "N19": [9.66, 2.34, 9.97], "N20": [4.09, 3.38, 10.2], "N21": [3.01, 10.22, 1.38], "N22": [3.93, 6.18, 0.25], "N23": [1.98, 7.76, 0.43], "N24": [7.97, 9.68, 3.12], "N25": [8.22, 8.2, 5.68], "N26": [0.35, 0.19, 3.72], "N27": [6.12, 10.61, 1.55], "N28": [1.26, 1.12, 6.49], "N29": [5.15, 4.62, 6.05], "N30": [10.47, 2.83, 3.38], "N31": [7.03, 5.16, 3.85], "N32": [1.1, 1.26, 0.99], "N33": [8.49, 5.02, 9.68], "N34": [3.44, 2.35, 5.84], "N35": [2.41, 1.85, 3.49], "N36": [1.78, 5.57, 4.56], "N37": [8.13, 8.81, 0.47], "N38": [6.83, 9.54, 8.66], "N39": [6.42, 5.4, 0.99], "N40": [5.69, 7.95, 1.97], "N41": [5.95, 7.3, 7.39], "N42": [8.55, 3.98, 1.61], "N43": [3.24, 7.78, 5.89], "N44": [8.38, 3.35, 5.62], "N45": [6.32, 7.19, 10.03], "N46": [8.67, 6.76, 2.26], "N47": [4.72, 10.14, 7.23], "N48": [7.15, 2.58, 10.06], "N49": [4.84, 0.74, 3.73], "N50": [4.03, 1.66, 1.36], "N51": [7.44, 1.88, 3.26], "N52": [3.21, 0.65, 9.47], "N53": [7.64, 5.71, 6.67], "N54": [7.04, 10.66, 5.75], "N55": [5.97, 4.81, 8.76], "N56": [2.23, 3.36, 8.13], "N57": [9.67, 5.49, 4.77], "N58": [7.55, 1.21, 7.78], "N59": [4.93, 3.42, 3.47], "N60": [4.44, 6.27, 3.86], "N61": [1.66, 4.91, 10.36], "N62": [8.75, 7.65, 8.43], "N63": [0.15, 9.09, 1.59], "N64": [9.34, 1.27, 5.51], "Si65": [6.0, 5.54, 7.22], "Si66": [1.6, 10.38, 6.49], "Si67": [8.34, 9.19, 9.41], "Si68": [9.95, 9.41, 3.14], "Si69": [3.11, 4.68, 0.42], "Si70": [2.07, 8.8, 1.75], "Si71": [3.39, 1.04, 4.69], "Si72": [2.76, 0.76, 0.57], "Si73": [5.68, 3.25, 9.38], "Si74": [6.94, 5.61, 9.91], "Si75": [6.44, 10.62, 7.35], "Si76": [1.4, 4.75, 3.05], "Si77": [4.68, 0.23, 2.08], "Si78": [8.56, 3.54, 10.53], "Si79": [7.62, 5.35, 2.2], "Si80": [7.73, 0.42, 2.46], "Si81": [8.31, 1.43, 9.26], "Si82": [0.03, 0.45, 5.46], "Si83": [3.52, 10.02, 8.53], "Si84": [10.05, 1.04, 0.24], "Si85": [0.92, 6.4, 0.55], "Si86": [4.72, 7.88, 3.34], "Si87": [3.43, 2.38, 8.95], "Si88": [5.4, 6.75, 0.8], "Si89": [5.9, 2.08, 3.99], "Si90": [7.67, 7.37, 7.05], "Si91": [4.92, 2.91, 6.47], "Si92": [7.75, 1.63, 6.09], "Si93": [7.14, 9.31, 4.81], "Si94": [3.21, 7.25, 9.87], "Si95": [9.61, 6.15, 8.97], "Si96": [9.91, 2.84, 5.18], "Si97": [3.59, 2.8, 2.58], "Si98": [9.41, 7.81, 1.01], "Si99": [4.15, 9.3, 5.74], "Si100": [8.1, 4.95, 5.23], "Si101": [0.47, 5.53, 5.91], "Si102": [5.34, 4.91, 4.3], "Si103": [8.87, 2.61, 2.54], "Si104": [2.08, 7.7, 7.17], "Si105": [0.91, 1.52, 2.78], "Si106": [9.96, 6.51, 3.39], "Si107": [2.89, 6.87, 4.43], "Si108": [6.92, 9.07, 1.65], "Si109": [1.61, 4.97, 8.63], "Si110": [10.02, 8.13, 5.72], "Si111": [5.72, 8.21, 8.82], "Si112": [1.89, 2.71, 6.55], "H113": [2.01, 9.94, 9.94]}}, "gap_in_hse06_ev": 4.1, "gap_in_r2scan_ev": 3.12, "levels": [{"charges": "+1/0", "above_valence_edge_in_hse06_ev": 2.14, "below_conduction_edge_in_hse06_ev": 1.96, "above_valence_edge_in_r2scan_ev": 1.33, "notes_on_hse06": ["Here the spin changes on the atoms beside the H, and hardly on the H itself."]}, {"charges": "0/−1", "above_valence_edge_in_hse06_ev": 0.94, "below_conduction_edge_in_hse06_ev": 3.17, "above_valence_edge_in_r2scan_ev": 0.44, "notes_on_hse06": ["Here the spin changes on the atoms beside the H, and hardly on the H itself."]}, {"charges": "+1/−1", "above_valence_edge_in_hse06_ev": 1.54, "below_conduction_edge_in_hse06_ev": 2.57, "above_valence_edge_in_r2scan_ev": 0.88}], "vertical_levels": [{"from_charge": "0", "to_charge": "−1", "above_valence_edge_in_hse06_ev": 2.16, "below_conduction_edge_in_hse06_ev": 1.94}], "u_by_charge_in_hse06_ev": {"0": -1.2}, "states_in_hse06": [{"charge": "+1", "unpaired_electrons": 0, "carriers": "on or beside the defect", "lowest_of_the_charges_tried_at_fermi_levels": "below 1.54 eV", "formation_energy_in_hse06_ev": -1.68, "formation_energy_in_r2scan_ev": -0.98, "correction_included_in_hse06_ev": 0.24, "bonds_of_the_added_H": "N at 1.02 Å", "unpaired_electrons_tried_in_either_method": [0], "starts": {"HSE06": 1, "r²SCAN": 26}, "largest_force_ev_per_angstrom": 0.023, "relaxed_positions_of_atoms_that_moved_over_0.15_angstrom": {"H113": [1.36, 8.29, 10.44]}}, {"charge": "0", "unpaired_electrons": 1, "carriers": "on or beside the defect", "formation_energy_in_hse06_ev": 0.46, "formation_energy_in_r2scan_ev": 0.35, "bonds_of_the_added_H": "N at 1.01 Å", "shortest_new_or_shortened_unbridged_contacts_between_the_films_cations": ["Si68–Si70 at 2.49 Å"], "atoms_with_most_spin": [{"atom": "Si70", "spin": 0.24, "from_the_added_atom_angstrom": 2.6, "bonds": "N at 1.68, N at 1.71, N at 1.71, Si at 2.49 Å"}, {"atom": "Si68", "spin": 0.23, "from_the_added_atom_angstrom": 2.3, "bonds": "N at 1.67, N at 1.67, N at 1.68, Si at 2.49 Å"}, {"atom": "N63", "spin": 0.15, "from_the_added_atom_angstrom": 1.0, "bonds": "H at 1.01, Si at 1.67, Si at 1.74 Å"}], "unpaired_electrons_tried_in_either_method": [1], "starts": {"HSE06": 1, "r²SCAN": 26}, "largest_force_ev_per_angstrom": 0.029, "relaxed_positions_of_atoms_that_moved_over_0.15_angstrom": {"N9": [10.44, 7.99, 3.96], "N14": [3.12, 8.06, 3.21], "N21": [3.21, 10.24, 1.32], "N23": [1.94, 7.88, 0.5], "N24": [7.64, 9.73, 3.12], "N27": [6.14, 10.75, 1.38], "N37": [7.89, 8.72, 0.42], "N63": [-0.3, 9.22, 1.39], "Si68": [10.85, 9.3, 3.02], "Si70": [2.46, 8.8, 1.85], "Si77": [4.79, 0.33, 2.03], "Si86": [4.84, 7.82, 3.44], "Si98": [9.13, 7.73, 1.01], "Si108": [6.8, 9.17, 1.66], "H113": [0.36, 9.35, 11.22]}}, {"charge": "−1", "unpaired_electrons": 0, "lowest_of_the_charges_tried_at_fermi_levels": "above 1.54 eV", "formation_energy_in_hse06_ev": 1.39, "formation_energy_in_r2scan_ev": 0.79, "correction_included_in_hse06_ev": 0.19, "bonds_of_the_added_H": "N at 1.02 Å", "shortest_new_or_shortened_unbridged_contacts_between_the_films_cations": ["Si68–Si70 at 2.26 Å"], "unpaired_electrons_tried_in_either_method": [0], "starts": {"HSE06": 1, "r²SCAN": 20}, "largest_force_ev_per_angstrom": 0.013, "relaxed_positions_of_atoms_that_moved_over_0.15_angstrom": {"N9": [10.42, 8.01, 3.95], "N14": [3.18, 8.06, 3.21], "N21": [3.26, 10.25, 1.3], "N23": [1.94, 7.92, 0.53], "N24": [7.62, 9.73, 3.12], "N27": [6.15, 10.77, 1.38], "N37": [7.82, 8.69, 0.4], "N45": [6.19, 7.13, 9.97], "N63": [-0.39, 9.26, 1.36], "Si68": [10.95, 9.28, 2.94], "Si70": [2.41, 8.88, 1.94], "Si77": [4.79, 0.34, 2.01], "Si86": [4.86, 7.81, 3.45], "Si98": [9.1, 7.77, 1.01], "Si108": [6.78, 9.17, 1.65], "H113": [0.42, 9.16, 11.25]}}]}